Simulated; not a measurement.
{"formula": "TiVS2", "space_group": "Pmma", "property": "magnetocrystalline anisotropy and orbital moments", "method": {"name": "r²SCAN with spin–orbit coupling, in the projected form, by second variation, summed by tetrahedra, without the spins' canting", "program": "dft", "known_error": "On 20 ferromagnetic metals in our tests, given their measured structures and orders, it had the measured easy direction for 16 and the anisotropy constant within a factor of two for 10, but another order can reverse its sign. r²SCAN has no unique form for spins that can tilt. On 60 random magnets with small cells, in the DFT code but with smearing, older PAW data and coarser k-meshes, the spin–orbit part in its multicollinear form, which we trust less, differed from the projected form's by a median of 21%, and had the other sign for 6."}, "notes": ["These values belong to the calculated collinear order, which may well not be the real one, and another order would have others.", "In the calculated order, spins are opposed in all of the Ti–Ti pairs at 3.00 Å and in all of the V–V pairs at 3.00 Å. The real crystal's pattern can be another.", "The anisotropy is for 0 K, and includes the dipolar energy. We haven't tested the orbital moments against measurements.", "The remaining notes are on the crystal's structure and ground state.", "Without a U, r²SCAN can turn an insulating sulfide or selenide with moments into a metal, as r²SCAN did GaV₄S₈ in our tests, though most such metals had no gap in HSE06 either.", "r²SCAN can give a metal moments that are too large, or that the real one lacks, and can choose the wrong order."], "structure": {"cell": {"a": 6.006, "b": 3.558, "c": 5.899}, "sites": [["Ti", "2a", 0, 0, 0], ["V", "2d", 0, 0.5, 0.5], ["S", "2e", 0.25, 0, 0.3431], ["S", "2f", 0.25, 0.5, 0.838]], "relaxed_in": "r²SCAN", "starting_structure": "a calculated one from the Alexandria database"}, "values": {"anisotropy_constant_MJ_per_m3": 0.17, "anisotropy_energy_meV_per_magnetic_atom": 0.033, "easy_axis": "b", "hard_axis": "c", "direction_is_clear_of_the_k_point_error": true, "orbital_moments_μB": {"spins along b": {"Ti": -0.02, "V": -0.021}, "spins along a": {"Ti": -0.025, "V": -0.022}}}, "ground_state": {"method": "r²SCAN", "program": "dft", "energy_above_hull_meV_per_atom": 81, "magnetic_order": "antiferromagnetic"}, "notes_on_the_results": {"notes": ["Spin–orbit coupling is added to the collinear state by second variation. In r²SCAN the spin moments within atomic spheres are Ti ±1.01, V ±2.18 μB. The magnetic atoms are taken to be those of Ti and V.", "The easiest direction is b. Spins along a cost 0.0331 meV per magnetic atom more, and along c, the hardest, 0.0397. The barrier between the first two is K = 0.168 MJ/m³, to within about 0.004 from the k-points and how they are summed.", "In meV per magnetic atom, the energy along a less that along b is made of +0.0106 from spin–orbit coupling in second variation with smearing, +0.0017 from removing the smearing and +0.0208 from the dipolar fields between the atoms (without a sample's shape). Half the change in each element's spin–orbit energy is Ti +0.0025, V +0.0079, S +0.0002. That splits what two elements cause together equally between them, and would add up to the first part if second order were exact.", "Orbital moments are means over a site's atoms, projected on orthogonalised (Löwdin) atomic orbitals, in second variation, and positive where parallel to the atom's spin.", "The dipolar part is summed over the spin density of the run without spin–orbit coupling. It leaves out each atom's field on itself, taking an atom to be all the points that lie nearest to it. With touching spheres as the atoms, it would be +0.0221 meV per magnetic atom, in place of +0.0208.", "In its projected form, r²SCAN sees the spin density only along the direction that is being tested, so a tilt of the spins away from that direction has no exchange field. Symmetry lets the spins cant when they lie along some of these directions. The projected form leaves out the energy of that canting, which can exceed the whole anisotropy, and reverse its sign.", "The finest k-mesh has 3,024 points. The directions' energies are summed on it by tetrahedra, which have no smearing but converge more slowly with the k-mesh. The density, the spin and orbital moments and the elements' shares have a Gaussian smearing of 0.1 eV. The PAW data and the cutoff, of 429 eV, are the defaults of the DFT code.", "The remaining notes are on the crystal's structure and ground state.", "The crystal's relaxation began in space group Pmc2_1 with 8 atoms in the primitive cell, and ended within 0.03 Å of the higher symmetry of space group Pmma."]}, "run_times": {"this_property": ["r²SCAN single point (8 atoms, 378 k-points, spin-polarised): 21 s on 4 vCPUs (Intel Xeon).", "NumPy and SciPy, dipolar sum over the spin density: 3 s on 4 vCPUs (Intel Xeon).", "r²SCAN single point with force-theorem magnetic anisotropy, continued from the converged state (8 atoms, 378 k-points, 3,024-point k-mesh for the non-self-consistent bands, spin-polarised): 3.2 min on 4 vCPUs (Intel Xeon).", "Together these used 14 vCPU-minutes."]}}